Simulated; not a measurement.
{"formula": "Y3CuSiSe7", "space_group": "P6_3", "property": "band gap", "method": {"name": "HSE06, without phonons or spin–orbit coupling, but for the values that name the coupling", "program": "dft", "known_error": "In our tests on 80 compounds of Cu or Ag, HSE06 missed the measured gap by 0.35 eV on average, and was usually too narrow."}, "notes": ["HSE06's band edges were sought on its k-mesh, at points where the ground state's bands lie at or near their edges, and where its own levels pointed to a narrower gap. So a place that symmetry doesn't fix is usually taken from those bands, and is only rough.", "Coordinates of k are in the reciprocal axes of the conventional cell."], "structure": {"cell": {"a": 10.311, "c": 6.033}, "sites": [["Y", "6c", 0.1344, 0.3565, 0], ["Cu", "2a", 0, 0, 0.4474], ["Si", "2b", "1/3", "2/3", 0.5906], ["Se", "2b", "1/3", "2/3", 0.2169], ["Se", "6c", 0.1002, 0.26, 0.4642], ["Se", "6c", 0.1013, 0.5784, 0.7429]], "relaxed_in": "r²SCAN", "starting_structure": "a calculated one from the Materials Project"}, "values": {"band_gap_eV": 2.43, "gap_type": "indirect", "valence_top_at": "near k = (0, 0, 0.25)", "conduction_bottom_at": "K", "least_direct_gap_eV": 2.67, "least_direct_gap_at": "near k = (0.33, 0.25, 0)", "band_gap_with_spin_orbit_eV": 2.36}, "ground_state": {"method": "r²SCAN", "program": "dft", "energy_above_hull_meV_per_atom": 0, "band_gap_eV": 1.88, "magnetic_order": "none"}, "notes_on_the_results": {"notes": ["The gap with spin–orbit coupling is HSE06's, less the 0.07 eV that the coupling takes from the gap in r²SCAN on this structure."]}, "run_times": {"this_property": ["HSE06 single point with band energies (24 atoms, 36 k-points, bands at 3 k-points): 92 s on 32 vCPUs (AMD EPYC).", "r²SCAN+SOC single point with band energies (24 atoms, 36 k-points, with a search for the band edges over many further k-points): 1.8 min on 16 vCPUs (AMD EPYC).", "Together these used 78 vCPU-minutes.", "Of these, the runs added for a study of the band edges with spin–orbit coupling (methods run: r²SCAN+SOC) used 29 vCPU-minutes.", "A calculation may also rest on runs that weren't added for it."]}}